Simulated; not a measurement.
{"formula": "RbKRhCl6", "space_group": "P312", "property": "magnetic ground state among collinear orders", "method": {"name": "r²SCAN+rVV10", "program": "dft", "known_error": "On insulators without a U in our tests, it told rightly whether a magnet has a net moment or is an antiferromagnet in 124 of 135, missed measured ordered moments by 0.4 μB on average, and gave an order to 9 of 22 that really have none. Its competing phases and elements may have used any of our builds. Put on one zero, their energies agreed within 0.13 meV per atom in nine of ten, but about one magnetic run in fifty ended in another state."}, "notes": ["The moments are spins alone, and a site's is that within a sphere whose radius is about 0.4 of its atom's shortest bond. That holds only a third to three quarters of a 4d or 5d ion's spin.", "Without a U, the gap in r²SCAN+rVV10 of a compound with moments on an open d shell can be several times too narrow."], "caution": "Some of these results are doubtful; see the notes after them.", "values": {"magnetic_order": "antiferromagnetic", "kind_of_order_is_decided_in_this_method": true, "net_moment_μB_per_formula_unit": 0.0, "site_moments_μB": {"Rh": [0.57, -0.57], "Cl": [0.03, -0.03]}, "list_of_orders": [{"order": "the ground state's order (spins opposed in all of the Rh–Rh pairs at 6.10 Å and 2/3 at 7.33 Å)", "energy_meV_per_magnetic_atom": -12.6}, {"order": "spins opposed in all of the Rh–Rh pairs at 6.10 Å and none at 7.33 Å", "energy_meV_per_magnetic_atom": -12.5}, {"order": "parallel spins", "energy_meV_per_magnetic_atom": 0}, {"order": "spins opposed in none of the Rh–Rh pairs at 6.10 Å and 2/3 at 7.33 Å", "energy_meV_per_magnetic_atom": 0.5}]}, "structure": {"cell": {"a": 7.33, "c": 6.097}, "sites": [["Rb", "1a", 0, 0, 0], ["K", "1d", "1/3", "2/3", 0.5], ["Rh", "1f", "2/3", "1/3", 0.5], ["Cl", "6l", 0.4088, 0.0739, 0.721]], "relaxed_in": "r²SCAN+rVV10", "starting_structure": "a calculated one from the Alexandria database"}, "ground_state": {"method": "r²SCAN+rVV10", "program": "dft", "energy_above_hull_meV_per_atom": 124}, "notes_on_the_results": {"notes": ["By their coarse meshes of k-points, the list's energies can be several meV off.", "Spins are opposed in all of the Rh–Rh pairs at 6.10 Å and in 2/3 at 7.33 Å. The spins form alternating (101) layers, 4.4 Å apart. With its spins parallel, the net moment is 1.00 μB per formula unit, which counts the spin outside the spheres too.", "This is the lowest state found from seven collinear starts. The list's distances and energies, per Rh, are from rougher runs with fewer k-points, on the structure relaxed from parallel spins. With the full k-points, and relaxed only where that promised a gain, this state lies 12.7 meV per Rh below parallel spins. Relaxing this order promised next to no gain, so its structure is the one to which the parallel start relaxed. The list leaves out the state without moments, which lies at +110.", "The starting structure's symmetry leaves electrons in a partly filled degenerate level, which this order's lower symmetry splits. Parallel spins weren't found with the same distortion, so the small difference between the two may hold more than a coupling of the spins.", "The ground state leaves out spin–orbit coupling, which is strong on Rh, and can change or remove the moments, and with them the order and any gap."]}}